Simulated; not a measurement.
{"formula": "HfAu6Zn5", "space_group": "P2/m", "property": "optical response and colour of a metal", "method": {"name": "r²SCAN", "program": "dft", "known_error": "In our tests on 21 metals, its reflectance near 633 nm missed the measured one by 4 percentage points in the median, but by 19 to 28 in copper, TiN and AuAl₂, and in an earlier test by 38 in VN."}, "notes": ["The spectrum is that of independent particles, without local fields or spin–orbit coupling. The free electrons' damping isn't calculated, but taken as 0.1 eV. The transitions between bands are smeared by 0.1 eV, and their lifetimes, which would smooth peaks and dips, are left out.", "A reflectance is a flat surface's at normal incidence, and the colour is that of its mirror reflection in daylight. They and ε are means over polarisations. The film is free-standing and has that mean ε, and the sunlight is AM1.5G. The sphere is far smaller than the wavelength, and a value for a range is a mean over photon energy.", "r²SCAN puts the filled d bands of Au too high, so any transitions from them begin too low, in a true metal by some tenths of an eV.", "The lowest plasmon is taken as the first energy at which ε₁ rises through zero with an ε₂ under 2, or under 5 if that zero is sharp. The strongest peak of energy loss can lie far higher. Over 8 eV ε₁ often grazes zero, so the plasmon can be many eV wide, and another zero could have counted. Its energy hasn't been tested against measurement."], "structure": {"cell": {"a": 4.538, "b": 6.413, "c": 7.1, "beta": 108.14}, "sites": [["Hf", "1a", 0, 0, 0], ["Au", "2j", 0.5, 0.2615, 0], ["Au", "4o", 0.1717, 0.2531, 0.3441], ["Zn", "1b", 0, 0.5, 0], ["Zn", "2m", 0.3377, 0, 0.6738], ["Zn", "2n", 0.3364, 0.5, 0.6724]], "relaxed_in": "r²SCAN", "starting_structure": "a calculated one from the Alexandria database"}, "values": {"unscreened_plasma_energy_of_free_electrons_eV": 5.51, "least_unscreened_plasma_energy_over_polarisations_eV": 4.32, "polarisation_of_plasmon_and_onset": "in the direction in which the crystal conducts best", "lowest_plasmon_eV": 11.99, "interband_onset_eV": null, "reflectance_percent": {"450 nm": 69, "550 nm": 67, "633 nm": 69, "650 nm": 70}, "permittivity_at_633_nm": {"ε1": -14, "ε2": 23}, "interband_ε2": {"0.5 eV": 102, "0.75 eV": 75, "1 eV": 53, "1.25 eV": 45, "1.5 eV": 32, "2 eV": 21, "3 eV": 10, "5 eV": 4.9}, "plasmonic_quality_−ε1/ε2_at_633_nm": 0.62, "colour_CIELAB": {"L*": 86, "a*": 0, "b*": -1, "C*": 1}, "sunlight_absorbed_by_an_opaque_piece_percent": 27, "daylight_through_a_10_nm_film_percent": 19, "width_of_hyperbolic_range_eV": 0.0, "absorption_of_a_small_sphere_in_water_um2_per_um3": {"400 to 700 nm": 13, "700 to 1350 nm": 3.1}, "mean_interband_ε2_from_800_to_2500_nm": 59}, "ground_state": {"method": "r²SCAN", "program": "dft", "energy_above_hull_meV_per_atom": 44, "magnetic_order": "none"}, "notes_on_the_results": {"notes": ["The free electrons' plasma energy is 5.51 eV (6.0 along a, 6.0 along b and 4.3 perpendicular to the ab plane). The plasmon is given for light polarised in the direction in which the crystal conducts best. That polarisation's ε₁ first rises through zero at 8.07 eV, but with an ε₂ of 3.6 that is too damped to count as a plasmon. With such a loss a zero counts only if its width is under a fifth of its energy, and this one's width is 7.06 eV. The lowest zero that is sharp, or has little loss, is the plasmon at 11.99 eV.", "For light polarised in the direction in which the crystal conducts best, the ε₂ of the transitions between bands is already over 1 at 0.3 eV, the lowest energy that is looked at, so no onset is given. A clear window, in which it stays under 1 just above the plasmon, is looked for only where the plasmon lies under 5 eV.", "At 633 nm, by axis, ε is −18 + 30i perpendicular to the ab plane, −17 + 19i along b and −7.7 + 19i along a. Depending on the polarisation, the reflectance runs from 62 to 73%, a contrast of 11 points.", "Between 0.5 and 5 eV, a small sphere of it in water absorbs with its most prominent peak at 4.59 eV, where its cross-section for each volume is 96 μm² per μm³ and ε is −2.5 + 4.3i for the polarisation that absorbs most. The sphere's plasmon needs ε₁ near −3.5 and a small ε₂.", "From 7.89 eV to 8 eV, the highest that is looked at, ε₁ is negative for one polarisation and positive for another. But to count as hyperbolic it has to be larger in size than ε₂ in both, and no such range is 0.05 eV wide. Within that stretch it comes nearest at 7.99 eV, where ε is −0.52 + 3.6i along b and 0.09 + 3.8i at 8° from c.", "The remaining notes are on the crystal's structure and ground state.", "The crystal's structure is within 0.1 Å of space group Cmmm."]}, "run_times": {"this_property": ["r²SCAN single point with independent-particle optics (12 atoms, 300 k-points, 75-point k-mesh for the optics, 167 bands, k·p interpolation between the k-points): 84 s on 16 vCPUs (Intel Xeon)."]}}